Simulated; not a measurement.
{"formula": "YTiO3", "space_group": "Pnma", "property": "formation and cohesive energy", "units": {"formation energy": "eV per atom", "cohesive energy": "eV per atom"}, "notes": ["The measured volume is a single paper's, mostly at room temperature, and other papers' can differ from it by 1 or 2%.", "These energies are for 0 K, without zero-point motion, and without spin–orbit coupling unless their method names it.", "The starting structure is a measured one from the Crystallography Open Database, with 20 atoms in the primitive cell.", "The ground states with a U are in r²SCAN+U (U = 1.4 eV on Ti).", "Each ground state has the lowest of a few collinear magnetic orders, which needn't be the real crystal's.", "A method without structure_from relaxed the crystal itself. Its time sums all of its runs on this crystal, with any search of magnetic orders. A method with structure_from starts from that ground state, whose runs its time leaves out, and so does one with relaxed_again_from, which then relaxes the crystal by its own method. Runs on elements and free atoms, which many crystals share, are mostly left out too. Machines differ, so like runs' times can differ severalfold. K-points are counted before symmetry."], "notes_on_several_methods": [{"methods": ["LDA", "BLYP", "PBE", "PBEsol", "revPBE", "RPBE", "BEEF-vdW", "optB86b-vdW", "PBE+D3", "rev-vdW-DF2", "revPBE+D3", "rVV10", "vdW-DF-cx", "vdW-DF2", "vdW-DF3-opt2", "revTPSS"], "note": "The ground state's runs didn't search the filling of the open d or f shell, so a state of lower energy, perhaps with a gap, may have been missed."}], "calculated": {"the local density approximation": [{"method": "LDA", "program": "our DFT code", "notes": ["Its PAW files were made for PBE, and in tests two programs' LDA formation energies typically differed by 0.01 eV per atom, and by 0.02 in oxides."], "values": {"formation energy": -3.603}, "volume_above_measured_percent": -5.4, "magnetic_order": "antiferromagnetic", "vCPU_hours": 5.8, "longest_run": "Our DFT code, LDA single point (20 atoms, 90 k-points, spin-polarised, light settings): 2.7 min on 16 vCPUs (Intel Xeon)"}], "GGAs": [{"method": "BLYP", "program": "our DFT code", "values": {"formation energy": -3.345}, "volume_above_measured_percent": 4.3, "magnetic_order": "ferromagnetic", "vCPU_hours": 5.2, "longest_run": "Our DFT code, BLYP relaxation (40 atoms, 96 k-points, spin-polarised, 7 steps): 3.5 min on 16 vCPUs (AMD EPYC)"}, {"method": "PBE", "program": "our DFT code", "values": {"formation energy": -3.202}, "volume_above_measured_percent": 1.1, "magnetic_order": "ferromagnetic", "vCPU_hours": 4.9, "longest_run": "Our DFT code, PBE relaxation (40 atoms, 96 k-points, spin-polarised, 9 steps): 5.1 min on 16 vCPUs (Intel Xeon)"}, {"method": "PBEsol", "program": "our DFT code", "values": {"formation energy": -3.313}, "volume_above_measured_percent": -2.4, "magnetic_order": "ferromagnetic, undecided", "vCPU_hours": 5.6, "longest_run": "Our DFT code, PBEsol relaxation (40 atoms, 96 k-points, spin-polarised, 9 steps): 5.0 min on 16 vCPUs (Intel Xeon)"}, {"method": "revPBE", "program": "our DFT code", "values": {"formation energy": -3.034}, "volume_above_measured_percent": 3.0, "magnetic_order": "ferromagnetic", "vCPU_hours": 5.4, "longest_run": "Our DFT code, revPBE relaxation (40 atoms, 96 k-points, spin-polarised, 7 steps): 5.7 min on 16 vCPUs (Intel Xeon)"}, {"method": "RPBE", "program": "our DFT code", "values": {"formation energy": -3.014}, "volume_above_measured_percent": 3.7, "magnetic_order": "ferromagnetic", "vCPU_hours": 5.0, "longest_run": "Our DFT code, RPBE relaxation (40 atoms, 96 k-points, spin-polarised, 10 steps): 6.0 min on 16 vCPUs (Intel Xeon)"}], "GGAs with dispersion forces": [{"method": "BEEF-vdW", "program": "VASP 6.6.1", "values": {"formation energy": -3.242}, "volume_above_measured_percent": 2.3, "magnetic_order": "ferromagnetic"}, {"method": "optB86b-vdW", "program": "VASP 6.6.1", "values": {"formation energy": -3.441}, "volume_above_measured_percent": -1.1, "magnetic_order": "ferromagnetic"}, {"method": "PBE+D3", "program": "our DFT code", "values": {"formation energy": -3.284}, "volume_above_measured_percent": -1.0, "magnetic_order": "ferromagnetic", "vCPU_hours": 6.5, "longest_run": "Our DFT code, PBE+D3 relaxation (40 atoms, 96 k-points, spin-polarised, 9 steps): 8.6 min on 16 vCPUs (Intel Xeon)"}, {"method": "rev-vdW-DF2", "program": "VASP 6.6.1", "values": {"formation energy": -3.427}, "volume_above_measured_percent": -0.5, "magnetic_order": "ferromagnetic, undecided"}, {"method": "revPBE+D3", "program": "our DFT code", "values": {"formation energy": -3.196}, "volume_above_measured_percent": -1.2, "magnetic_order": "ferromagnetic", "vCPU_hours": 5.0, "longest_run": "Our DFT code, revPBE+D3 relaxation (40 atoms, 96 k-points, spin-polarised, 7 steps): 3.2 min on 16 vCPUs (Intel Xeon)"}, {"method": "rVV10", "program": "VASP 6.6.1", "values": {"formation energy": -3.433}, "volume_above_measured_percent": 2.4, "magnetic_order": "ferromagnetic, undecided"}, {"method": "vdW-DF-cx", "program": "VASP 6.6.1", "values": {"formation energy": -3.387}, "volume_above_measured_percent": -1.7, "magnetic_order": "ferromagnetic, undecided"}, {"method": "vdW-DF2", "program": "VASP 6.6.1", "values": {"formation energy": -3.557}, "volume_above_measured_percent": 6.2, "magnetic_order": "ferromagnetic, undecided"}, {"method": "vdW-DF3-opt2", "program": "VASP 6.6.1", "values": {"formation energy": -3.466}, "volume_above_measured_percent": -1.0, "magnetic_order": "ferromagnetic, undecided"}], "meta-GGAs": [{"method": "LAK", "program": "VASP 6.6.1", "values": {"formation energy": -3.517}, "volume_above_measured_percent": 2.5, "magnetic_order": "ferromagnetic", "notes_on_the_results": {"notes": ["Its formation energy is from hcp Y (space group P6_3/mmc, ferromagnetic in LAK, unlike the real metal), ω-Ti (space group P6/mmm, ferrimagnetic in LAK, unlike the real metal; LAK puts this form 16 meV per atom lower than hcp Ti) and O₂ molecules."]}}, {"method": "MS2", "program": "VASP 6.6.1", "values": {"formation energy": -3.376}, "volume_above_measured_percent": -0.4, "magnetic_order": "ferromagnetic", "notes_on_the_results": {"notes": ["Its formation energy is from hcp Y (space group P6_3/mmc, ferromagnetic in MS2, unlike the real metal), hcp Ti (space group P6_3/mmc) and O₂ molecules."]}}, {"method": "revTPSS", "program": "VASP 6.6.1", "notes": ["In our tests this functional took one or more elements, which it isn't run on, to energies that seem too low by over 0.1 eV per atom. A compound could do the same."], "values": {"formation energy": -3.291}, "volume_above_measured_percent": -0.3, "magnetic_order": "ferromagnetic, undecided"}, {"method": "r²SCAN", "program": "our DFT code", "values": {"formation energy": -3.532, "cohesive energy": 7.0}, "volume_above_measured_percent": -0.4, "magnetic_order": "ferromagnetic", "vCPU_hours": 3.8, "longest_run": "Our DFT code, r²SCAN relaxation (20 atoms, 180 k-points, spin-polarised, 7 steps): 2.5 min on 16 vCPUs (Intel Xeon)", "notes_on_the_results": {"notes": ["Its formation energy is from hcp Y (space group P6_3/mmc, ferromagnetic in r²SCAN, unlike the real metal; the moments lower it by about 40 meV per atom), ω-Ti (space group P6/mmm, lower in r²SCAN than its usual form) and O₂ molecules."]}}, {"method": "r²SCAN", "program": "VASP 6.6.1", "values": {"formation energy": -3.542, "cohesive energy": 6.99}, "volume_above_measured_percent": -0.3, "magnetic_order": "ferromagnetic", "notes_on_the_results": {"notes": ["Its formation energy is from hcp Y (space group P6_3/mmc, ferromagnetic in r²SCAN, unlike the real metal; the moments lower it by about 40 meV per atom), ω-Ti (space group P6/mmm, lower in r²SCAN than its usual form) and O₂ molecules."]}}, {"method": "r²SCAN+D3", "program": "our DFT code", "values": {"formation energy": -3.575}, "volume_above_measured_percent": -1.4, "magnetic_order": "ferromagnetic", "vCPU_hours": 4.1, "longest_run": "Our DFT code, r²SCAN+D3 relaxation (20 atoms, 180 k-points, spin-polarised, 8 steps): 85 s on 16 vCPUs (AMD EPYC)", "notes_on_the_results": {"notes": ["Its formation energy is from hcp Y (space group P6_3/mmc, ferromagnetic in r²SCAN+D3, unlike the real metal; the moments lower it by about 40 meV per atom), ω-Ti (space group P6/mmm; r²SCAN+D3 puts this form 22 meV per atom lower than hcp Ti) and O₂ molecules."]}}, {"method": "r²SCAN+D4", "program": "our DFT code", "values": {"formation energy": -3.591}, "volume_above_measured_percent": -1.1, "magnetic_order": "ferromagnetic", "vCPU_hours": 3.5, "longest_run": "Our DFT code, r²SCAN+D4 relaxation (20 atoms, 200 k-points, spin-polarised, 4 steps): 96 s on 16 vCPUs (AMD EPYC)", "notes_on_the_results": {"notes": ["Its formation energy is from hcp Y (space group P6_3/mmc, ferromagnetic in r²SCAN+D4, unlike the real metal; the moments lower it by about 40 meV per atom), ω-Ti (space group P6/mmm; r²SCAN+D4 puts this form 18 meV per atom lower than hcp Ti) and O₂ molecules."]}}, {"method": "r²SCAN+rVV10", "program": "our DFT code", "values": {"formation energy": -3.599, "cohesive energy": 7.16}, "volume_above_measured_percent": -1.2, "magnetic_order": "ferromagnetic", "vCPU_hours": 4.8, "longest_run": "Our DFT code, r²SCAN+rVV10 single point (40 atoms, 100 k-points, spin-polarised): 2.5 min on 16 vCPUs (Intel Xeon)", "notes_on_the_results": {"notes": ["Its formation energy is from hcp Y (space group P6_3/mmc, ferromagnetic in r²SCAN+rVV10, unlike the real metal; the moments lower it by about 40 meV per atom), ω-Ti (space group P6/mmm, lower in r²SCAN+rVV10 than its usual form) and O₂ molecules."]}}, {"method": "SCAN", "program": "VASP 6.6.1", "values": {"formation energy": -3.57}, "volume_above_measured_percent": -0.7, "magnetic_order": "ferromagnetic", "notes_on_the_results": {"notes": ["Its formation energy is from hcp Y (space group P6_3/mmc, ferromagnetic in SCAN, unlike the real metal), ω-Ti (space group P6/mmm, ferrimagnetic in SCAN, unlike the real metal; SCAN puts this form 27 meV per atom lower than hcp Ti) and O₂ molecules."]}}], "functionals with a Hubbard U": [{"method": "r²SCAN+U", "program": "our DFT code", "is_fitted_to_such_measurements": true, "notes": ["The reference energies of O₂, F₂, Cl₂ and each metal with a U, and most values of U, were fitted to measured formation enthalpies, which may have included this crystal's."], "values": {"formation energy": -3.595}, "volume_above_measured_percent": 0.6, "magnetic_order": "ferromagnetic", "vCPU_hours": 3.0, "longest_run": "Our DFT code, r²SCAN+U relaxation (20 atoms, 90 k-points, spin-polarised, 10 steps): 3.0 min on 16 vCPUs (AMD EPYC)", "notes_on_the_results": {"notes": ["Its formation energy is from hcp Y (space group P6_3/mmc, ferromagnetic in r²SCAN, unlike the real metal; the moments lower it by about 40 meV per atom), Ti's fitted energy and O₂'s fitted energy."]}}], "hybrid functionals": [{"method": "B3LYP", "program": "our DFT code", "values": {}, "volume_above_measured_percent": 2.5, "magnetic_order": "ferromagnetic", "vCPU_hours": 22, "longest_run": "Our DFT code, B3LYP relaxation (20 atoms, 32 k-points, spin-polarised, 9 steps): 18 min on 16 vCPUs (AMD EPYC)", "notes_on_the_results": {"notes": ["Its formation energy is from hcp Y (space group P6_3/mmc, antiferromagnetic in the lowest state that our search found in B3LYP, unlike the real metal), hcp Ti (space group P6_3/mmc) and O₂ molecules."]}}, {"method": "HSE06", "program": "our DFT code", "values": {"formation energy": -3.427}, "volume_above_measured_percent": -0.4, "magnetic_order": "ferromagnetic", "vCPU_hours": 23, "longest_run": "Our DFT code, HSE06 relaxation (20 atoms, 32 k-points, spin-polarised, 5 steps): 21 min on 16 vCPUs (Intel Xeon)", "notes_on_the_results": {"notes": ["Its formation energy is from hcp Y (space group P6_3/mmc, ferromagnetic in the lowest state that our search found in HSE06, unlike the real metal; the moments lower it by about 50 meV per atom), ω-Ti (space group P6/mmm, ferrimagnetic in the lowest state that our search found in HSE06, unlike the real metal; HSE06 puts this form 38 meV per atom lower than hcp Ti) and O₂ molecules."]}}, {"method": "HSE06+D3", "program": "our DFT code", "values": {"formation energy": -3.511}, "volume_above_measured_percent": -3.1, "magnetic_order": "ferromagnetic", "vCPU_hours": 19, "longest_run": "Our DFT code, HSE06+D3 relaxation (20 atoms, 32 k-points, spin-polarised, 7 steps): 18 min on 16 vCPUs (Intel Xeon)", "notes_on_the_results": {"notes": ["Its formation energy is from hcp Y (space group P6_3/mmc, antiferromagnetic in the lowest state that our search found in HSE06+D3, unlike the real metal), ω-Ti (space group P6/mmm, ferrimagnetic in the lowest state that our search found in HSE06+D3, unlike the real metal; HSE06+D3 puts this form 37 meV per atom lower than hcp Ti) and O₂ molecules."]}}, {"method": "HSEsol", "program": "our DFT code", "values": {"formation energy": -3.527}, "volume_above_measured_percent": -2.9, "magnetic_order": "ferromagnetic", "vCPU_hours": 19, "longest_run": "Our DFT code, HSEsol relaxation (20 atoms, 32 k-points, spin-polarised, 6 steps): 22 min on 16 vCPUs (Intel Xeon)", "notes_on_the_results": {"notes": ["Its formation energy is from hcp Y (space group P6_3/mmc, ferromagnetic in the lowest state that our search found in HSEsol, unlike the real metal), ω-Ti (space group P6/mmm, ferrimagnetic in the lowest state that our search found in HSEsol, unlike the real metal; HSEsol puts this form 27 meV per atom lower than hcp Ti) and O₂ molecules."]}}, {"method": "PBE0", "program": "our DFT code", "values": {}, "volume_above_measured_percent": -0.4, "magnetic_order": "ferromagnetic", "vCPU_hours": 28, "longest_run": "Our DFT code, PBE0 relaxation (20 atoms, 32 k-points, spin-polarised, 5 steps): 40 min on 16 vCPUs (Intel Xeon)", "notes_on_the_results": {"notes": ["Its formation energy is from hcp Y (space group P6_3/mmc, ferromagnetic in the lowest state that our search found in PBE0, unlike the real metal), ω-Ti (space group P6/mmm; PBE0 puts this form 12 meV per atom lower than hcp Ti) and O₂ molecules."]}}, {"method": "r²SCAN0", "program": "our DFT code", "values": {}, "volume_above_measured_percent": -1.0, "magnetic_order": "ferromagnetic", "vCPU_hours": 18, "longest_run": "Our DFT code, r²SCAN0 relaxation (20 atoms, 32 k-points, spin-polarised, 6 steps): 14 min on 16 vCPUs (Intel Xeon)", "notes_on_the_results": {"notes": ["Its formation energy is from hcp Y (space group P6_3/mmc, antiferromagnetic in the lowest state that our search found in r²SCAN0, unlike the real metal), ω-Ti (space group P6/mmm; r²SCAN0 puts this form 25 meV per atom lower than hcp Ti) and O₂ molecules."]}}, {"method": "r²SCANh", "program": "our DFT code", "values": {}, "volume_above_measured_percent": -0.6, "magnetic_order": "ferromagnetic", "vCPU_hours": 17, "longest_run": "Our DFT code, r²SCANh relaxation (20 atoms, 32 k-points, spin-polarised, 5 steps): 14 min on 16 vCPUs (AMD EPYC)", "notes_on_the_results": {"notes": ["Its formation energy is from hcp Y (space group P6_3/mmc, ferromagnetic in the lowest state that our search found in r²SCANh, unlike the real metal; the moments lower it by about 75 meV per atom), hcp Ti (space group P6_3/mmc) and O₂ molecules."]}}]}, "without_a_value": [{"methods": ["AM05 in VASP"], "why": "Our set-up doesn't run it."}, {"methods": ["optB88-vdW in VASP"], "why": "Our set-up doesn't run it."}, {"methods": ["OFR2 in VASP"], "why": "Our set-up doesn't run it."}, {"methods": ["r²SCAN-L in VASP"], "why": "Our set-up doesn't run it."}]}